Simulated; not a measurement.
{"formula": "AgGaS2", "space_group": "I-42d", "property": "Seebeck coefficient against doping and temperature", "of": {"carriers": "electrons"}, "method": {"name": "Boltzmann equation at a constant relaxation time, on HSE06's bands with spin–orbit coupling, as our own script fitted them to its levels and r²SCAN's", "program": "The DFT code and BoltzTraP2 26.3.1", "known_error": "In our only tests with gaps over 1 eV in r²SCAN, on three oxides and TiCoSb, whose gaps reach 2.2 eV, it fell short of all 14 measured coefficients, typically by a third."}, "notes": ["BoltzTraP2 interpolated the bands from 440 k-points that symmetry leaves distinct, and misses further points near the edges by about 1 meV.", "Each mass is that of one parabolic band with as many electrons and the same conductivity or Seebeck coefficient.", "The values without an axis are for grains of all orientations side by side.", "While one sign of carrier conducts, the coefficient depends on how the relaxation time changes with energy, and not on its length. The second set of values has scattering in proportion to the density of states, which in doped crystals missed measurements by more, nearly always falling short, and sometimes had the wrong sign.", "The highest power factor is sought among the dopings of 10¹⁷ to 10²¹ per cm³ that give the coefficient the carriers' own sign, and leave the Fermi level within 0.5 eV of the gap.", "Doping only moves the Fermi level in the static crystal's bands, which is crude at 10²¹ per cm³. Phonon drag and polarons are left out, and whether the crystal can be so doped or so heated isn't calculated.", "The remaining notes are on the crystal's structure and ground state.", "r²SCAN puts Cu's and Ag's filled d levels too high, so such a compound's gap is typically 0.6 to 1.1 eV too narrow, and can close."], "caution": "Some of these results are doubtful; see the notes after them.", "values": {"net_doping_per_cm3": [1e+18, 1e+19, 1e+20, 1e+21], "seebeck_coefficient_microvolt_per_K": {"300 K": [-284, -114, -30, null], "600 K": [-375, -188, -60, null], "900 K": [-430, -238, -88, null]}, "seebeck_coefficient_with_scattering_by_density_of_states_microvolt_per_K": {"300 K": [-234, -77, -12, null], "600 K": [-321, -139, -25, null], "900 K": [-373, -183, -41, null]}, "seebeck_coefficient_by_axis_microvolt_per_K": {"a": {"300 K": [-284, -114, -30, null], "600 K": [-375, -188, -60, null], "900 K": [-430, -238, -88, null]}, "c": {"300 K": [-284, -114, -30, null], "600 K": [-374, -188, -60, null], "900 K": [-430, -238, -88, null]}}, "conductivity_over_relaxation_time_1e18_per_ohm_m_s": {"300 K": [0.14, 1.3, 11, null], "600 K": [0.13, 1.3, 10, null], "900 K": [0.12, 1.2, 10, null]}, "conductivity_over_relaxation_time_by_axis_1e18_per_ohm_m_s": {"a": {"300 K": [0.14, 1.3, 11, null], "600 K": [0.13, 1.3, 10, null], "900 K": [0.12, 1.2, 10, null]}, "c": {"300 K": [0.15, 1.4, 11, null], "600 K": [0.14, 1.3, 11, null], "900 K": [0.13, 1.2, 11, null]}}, "fermi_level_above_the_conduction_band_bottom_eV": {"300 K": [-0.02, 0.08, 0.35, null], "600 K": [-0.09, 0.05, 0.34, null], "900 K": [-0.19, 0.0, 0.32, null]}, "conductivity_mass_in_electron_masses": {"300 K": [0.2, 0.21, 0.26, null], "600 K": [0.21, 0.22, 0.27, null], "900 K": [0.23, 0.23, 0.28, null]}, "seebeck_mass_in_electron_masses": {"300 K": [0.19, 0.2, 0.22, null], "600 K": [0.2, 0.2, 0.22, null], "900 K": [0.2, 0.21, 0.22, null]}, "highest_power_factor_over_relaxation_time_1e10_W_per_m_K2_s": {"300 K": 1.8, "600 K": 4.8, "900 K": 8.6}, "doping_at_that_power_factor_per_cm3": {"300 K": 7e+18, "600 K": 2e+19, "900 K": 4e+19}, "seebeck_coefficient_at_that_power_factor_microvolt_per_K": {"300 K": -133, "600 K": -137, "900 K": -136}, "gap_of_these_bands_eV": 2.24}, "structure": {"cell": {"a": 5.756, "c": 10.392}, "sites": [["Ag", "4a", 0, 0, 0], ["Ga", "4b", 0, 0, 0.5], ["S", "8d", 0.2893, 0.25, 0.125]], "relaxed_in": "r²SCAN", "starting_structure": "a calculated one from the Materials Project"}, "ground_state": {"method": "r²SCAN", "program": "dft", "energy_above_hull_meV_per_atom": 0, "magnetic_order": "none"}, "notes_on_the_results": {"notes": ["The bands are r²SCAN's, corrected by a fit to HSE06's own levels at 48 k-points. Near the edges the fit misses a point that is left out of it by about 2 meV, on average.", "The bands have a gap of 2.24 eV, against a gap of 1.56 eV in r²SCAN with spin–orbit coupling.", "Within 0.3 eV of their bottom, the conduction bands have minima at Γ (one valley).", "A null Seebeck coefficient at one doping is where the Fermi level would lie over 0.5 eV beyond the gap, which wasn't calculated.", "The remaining notes are on the crystal's structure and ground state.", "The crystal's relaxation began in space group Cc with 8 atoms in the primitive cell, and ended within 0.03 Å of the higher symmetry of space group I-42d."]}, "run_times": {"this_property": ["r²SCAN+SOC single point with band energies, 7 runs (8 atoms, 60 k-points): from 17 s (bands at 5 k-points) to 68 s (bands at 99 k-points) on 16 vCPUs (AMD EPYC), summing to 5.7 min.", "Gaussian-process model of a hybrid's correction to the bands, 3 runs: 2 to 3 s each on 4 vCPUs (AMD EPYC), summing to 7 s.", "HSE06+SOC single point with band energies, 2 runs (8 atoms, 3×3×3 k-mesh, light settings): 6.5 min (bands at 17 k-points) and 8.5 min (bands at 21 k-points) on 16 vCPUs (AMD EPYC).", "BoltzTraP2, band interpolation and Boltzmann transport (8 atoms, 10 bands, 440 irreducible k-points): 22 s on 4 vCPUs (AMD EPYC).", "BoltzTraP2, band interpolation and search for valleys (8 atoms, 10 bands, 440 irreducible k-points): 20 s on 4 vCPUs (AMD EPYC).", "Together these used 5.6 vCPU-hours."]}}